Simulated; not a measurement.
{"formula": "Bi3SbTe6", "space_group": "R-3m", "property": "shifts of the vibrations at Γ with pressure", "method": {"name": "harmonic modes at Γ, from force constants by displacements in r²SCAN+rVV10, in cells with 2% less and more volume, with the shape and atoms relaxed", "program": "The DFT code, with our own scripts for the modes and their slopes", "known_error": "In our tests on 14 insulators without moments, half of 62 measured slopes, all under 10 cm⁻¹ per GPa, were met within 0.4, and nine in ten within 1.1."}, "notes": ["A Grüneisen parameter is −d ln ν/d ln V, and a slope is that times the frequency over the bulk modulus, both at zero pressure and 0 K.", "Under 50 cm⁻¹ neither a Grüneisen parameter nor a slope counts as a value, since a small error in the forces can change them much.", "In our tests, two codes' Grüneisen parameters differed by up to 0.15 for lines above 170 cm⁻¹, and mostly by up to 0.4 for those from 90 to 150, and none under 90 was compared. For a line near 90 cm⁻¹ that pressure softens fast, they were −5.9 and −4.4.", "Polar modes are taken at their transverse frequencies.", "The vibrations are calculated without spin–orbit coupling, which can shift them with such heavy atoms.", "The remaining notes are on the crystal's structure and ground state.", "The ground state's band edges weren't searched for again with spin–orbit coupling, so its gap with that may be too wide. The ground state's two gaps alone don't show whether spin–orbit coupling has inverted the bands.", "Without spin–orbit coupling, the gap in r²SCAN+rVV10 of a compound of Pb, Bi or Po can be far wider than the real one, as it is in PbTe and Bi₂Te₃.", "With spin–orbit coupling a gap in r²SCAN+rVV10 is usually too narrow, unless the bands are inverted, so it needn't be nearer the real one than the gap without."], "structure": {"cell": {"a": 8.737, "c": 31.327}, "sites": [["Bi", "18h", 0.1659, 0.8341, 0.7316], ["Sb", "6c", 0, 0, 0.3972], ["Te", "3a", 0, 0, 0], ["Te", "6c", 0, 0, 0.2126], ["Te", "9e", 0.5, 0, 0], ["Te", "18h", 0.162, 0.838, 0.5481]], "relaxed_in": "r²SCAN+rVV10", "starting_structure": "an ordered model of a disordered alloy, made by putting other elements into a structure from the Materials Project or the Crystallography Open Database and relaxing it with the learned potential PET-OMat"}, "values": {"highest_mode_slope_cm-1_per_GPa": 2.1, "highest_mode_gruneisen_parameter": 0.4, "least_gruneisen_parameter_of_modes_from_50_cm-1": 0.2, "modes": [{"frequency_cm-1": 34, "symmetry": "Eu", "allowed_in": "infrared", "gruneisen_parameter": null, "slope_cm-1_per_GPa": null, "kinetic_energy_and_motion": "Bi 82%, Te 18%"}, {"frequency_cm-1": 36, "symmetry": "A2u", "allowed_in": "infrared", "gruneisen_parameter": null, "slope_cm-1_per_GPa": null, "kinetic_energy_and_motion": "Sb 58%, Bi 23%, Te 18%"}, {"frequency_cm-1": 38, "symmetry": "A1u", "allowed_in": "neither Raman nor infrared", "gruneisen_parameter": null, "slope_cm-1_per_GPa": null, "kinetic_energy_and_motion": "Bi 79%, Te 21%"}, {"frequency_cm-1": 40, "symmetry": "Eg", "allowed_in": "Raman", "gruneisen_parameter": null, "slope_cm-1_per_GPa": null, "kinetic_energy_and_motion": "Bi 63%, Te 29%"}, {"frequency_cm-1": 42, "symmetry": "Eu", "allowed_in": "infrared", "gruneisen_parameter": null, "slope_cm-1_per_GPa": null, "kinetic_energy_and_motion": "Bi 58%, Te 28%"}, {"frequency_cm-1": 50, "symmetry": "A2g", "allowed_in": "neither Raman nor infrared", "gruneisen_parameter": null, "slope_cm-1_per_GPa": null, "kinetic_energy_and_motion": "Bi 70%, Te 30%"}, {"frequency_cm-1": 51, "symmetry": "Eg", "allowed_in": "Raman", "gruneisen_parameter": 0.7, "slope_cm-1_per_GPa": 1.4, "kinetic_energy_and_motion": "Bi 74%, Te 25%"}, {"frequency_cm-1": 53, "symmetry": "Eg", "allowed_in": "Raman", "gruneisen_parameter": 0.4, "slope_cm-1_per_GPa": 0.8, "kinetic_energy_and_motion": "Bi 50%, Te 35%"}, {"frequency_cm-1": 55, "symmetry": "A1g", "allowed_in": "Raman", "gruneisen_parameter": 0.7, "slope_cm-1_per_GPa": 1.3, "kinetic_energy_and_motion": "Te 36%, Bi 33%, Sb 31%"}, {"frequency_cm-1": 55, "symmetry": "A2u", "allowed_in": "infrared", "gruneisen_parameter": 0.6, "slope_cm-1_per_GPa": 1.1, "kinetic_energy_and_motion": "Bi 53%, Te 46%"}, {"frequency_cm-1": 56, "symmetry": "Eu", "allowed_in": "infrared", "gruneisen_parameter": 1.2, "slope_cm-1_per_GPa": 2.4, "kinetic_energy_and_motion": "Te 60%, Bi 39%"}, {"frequency_cm-1": 63, "symmetry": "A1g", "allowed_in": "Raman", "gruneisen_parameter": 1.7, "slope_cm-1_per_GPa": 3.9, "kinetic_energy_and_motion": "Te 54%, Bi 27%, Sb 19%"}, {"frequency_cm-1": 70, "symmetry": "Eu", "allowed_in": "infrared", "gruneisen_parameter": 1.2, "slope_cm-1_per_GPa": 3.2, "kinetic_energy_and_motion": "Te 54%, Sb 34%; stretches Bi–Te"}, {"frequency_cm-1": 72, "symmetry": "A1g", "allowed_in": "Raman", "gruneisen_parameter": 0.7, "slope_cm-1_per_GPa": 1.8, "kinetic_energy_and_motion": "Bi 52%, Te 45%"}, {"frequency_cm-1": 75, "symmetry": "Eg", "allowed_in": "Raman", "gruneisen_parameter": 0.7, "slope_cm-1_per_GPa": 1.8, "kinetic_energy_and_motion": "Te 65%, Bi 21%"}, {"frequency_cm-1": 75, "symmetry": "A2u", "allowed_in": "infrared", "gruneisen_parameter": 2.3, "slope_cm-1_per_GPa": 6.2, "kinetic_energy_and_motion": "Te 94%; stretches Sb–Te"}, {"frequency_cm-1": 79, "symmetry": "Eu", "allowed_in": "infrared", "gruneisen_parameter": 2.6, "slope_cm-1_per_GPa": 7.4, "kinetic_energy_and_motion": "Te 70%, Sb 15%; stretches Bi–Te"}, {"frequency_cm-1": 83, "symmetry": "A1u", "allowed_in": "neither Raman nor infrared", "gruneisen_parameter": 2.4, "slope_cm-1_per_GPa": 7.2, "kinetic_energy_and_motion": "Te 82%, Bi 18%; stretches Bi–Te"}, {"frequency_cm-1": 86, "symmetry": "Eu", "allowed_in": "infrared", "gruneisen_parameter": 1.8, "slope_cm-1_per_GPa": 5.7, "kinetic_energy_and_motion": "Te 86%; stretches Bi–Te"}, {"frequency_cm-1": 95, "symmetry": "A2g", "allowed_in": "neither Raman nor infrared", "gruneisen_parameter": 0.9, "slope_cm-1_per_GPa": 3.3, "kinetic_energy_and_motion": "Te 70%, Bi 30%; stretches Bi–Te"}, {"frequency_cm-1": 96, "symmetry": "Eg", "allowed_in": "Raman", "gruneisen_parameter": 0.7, "slope_cm-1_per_GPa": 2.5, "kinetic_energy_and_motion": "Te 65%, Bi 22%; stretches Bi–Te"}, {"frequency_cm-1": 99, "symmetry": "Eu", "allowed_in": "infrared", "gruneisen_parameter": 0.8, "slope_cm-1_per_GPa": 2.8, "kinetic_energy_and_motion": "Te 95%; stretches Sb–Te and Bi–Te"}, {"frequency_cm-1": 102, "symmetry": "A2u", "allowed_in": "infrared", "gruneisen_parameter": 0.7, "slope_cm-1_per_GPa": 2.7, "kinetic_energy_and_motion": "Te 96%; stretches Bi–Te"}, {"frequency_cm-1": 103, "symmetry": "Eu", "allowed_in": "infrared", "gruneisen_parameter": 0.5, "slope_cm-1_per_GPa": 1.9, "kinetic_energy_and_motion": "Te 97%; stretches Bi–Te"}, {"frequency_cm-1": 103, "symmetry": "A2u", "allowed_in": "infrared", "gruneisen_parameter": 0.8, "slope_cm-1_per_GPa": 3.0, "kinetic_energy_and_motion": "Te 88%; stretches Sb–Te and Bi–Te"}, {"frequency_cm-1": 104, "symmetry": "Eu", "allowed_in": "infrared", "gruneisen_parameter": 0.8, "slope_cm-1_per_GPa": 3.0, "kinetic_energy_and_motion": "Te 97%; stretches Bi–Te"}, {"frequency_cm-1": 104, "symmetry": "A1u", "allowed_in": "neither Raman nor infrared", "gruneisen_parameter": 1.0, "slope_cm-1_per_GPa": 3.7, "kinetic_energy_and_motion": "Te 97%; stretches Bi–Te"}, {"frequency_cm-1": 107, "symmetry": "A1g", "allowed_in": "Raman", "gruneisen_parameter": 1.3, "slope_cm-1_per_GPa": 5.2, "kinetic_energy_and_motion": "Te 75%"}, {"frequency_cm-1": 108, "symmetry": "Eg", "allowed_in": "Raman", "gruneisen_parameter": 1.2, "slope_cm-1_per_GPa": 4.7, "kinetic_energy_and_motion": "Te 80%, Bi 17%; stretches Bi–Te"}, {"frequency_cm-1": 111, "symmetry": "Eg", "allowed_in": "Raman", "gruneisen_parameter": 0.9, "slope_cm-1_per_GPa": 3.6, "kinetic_energy_and_motion": "Te 69%, Bi 22%; stretches Bi–Te"}, {"frequency_cm-1": 112, "symmetry": "A2u", "allowed_in": "infrared", "gruneisen_parameter": 0.4, "slope_cm-1_per_GPa": 1.7, "kinetic_energy_and_motion": "Te 94%; stretches Bi–Te"}, {"frequency_cm-1": 112, "symmetry": "Eu", "allowed_in": "infrared", "gruneisen_parameter": 0.8, "slope_cm-1_per_GPa": 3.2, "kinetic_energy_and_motion": "Te 89%; stretches Bi–Te"}, {"frequency_cm-1": 123, "symmetry": "A2u", "allowed_in": "infrared", "gruneisen_parameter": 0.6, "slope_cm-1_per_GPa": 2.5, "kinetic_energy_and_motion": "Te 63%, Bi 32%; stretches Bi–Te"}, {"frequency_cm-1": 125, "symmetry": "Eu", "allowed_in": "infrared", "gruneisen_parameter": 0.7, "slope_cm-1_per_GPa": 3.2, "kinetic_energy_and_motion": "Te 55%, Bi 25%, Sb 20%"}, {"frequency_cm-1": 134, "symmetry": "A1g", "allowed_in": "Raman", "gruneisen_parameter": 0.3, "slope_cm-1_per_GPa": 1.6, "kinetic_energy_and_motion": "Bi 49%, Te 45%; stretches Bi–Te"}, {"frequency_cm-1": 140, "symmetry": "Eg", "allowed_in": "Raman", "gruneisen_parameter": 0.4, "slope_cm-1_per_GPa": 2.2, "kinetic_energy_and_motion": "Sb 37%, Te 33%, Bi 31%; stretches Sb–Te and Bi–Te"}, {"frequency_cm-1": 141, "symmetry": "A2u", "allowed_in": "infrared", "gruneisen_parameter": 0.2, "slope_cm-1_per_GPa": 1.0, "kinetic_energy_and_motion": "Te 51%, Bi 27%, Sb 22%; stretches Bi–Te and Sb–Te"}, {"frequency_cm-1": 154, "symmetry": "A1g", "allowed_in": "Raman", "gruneisen_parameter": 0.4, "slope_cm-1_per_GPa": 2.1, "kinetic_energy_and_motion": "Te 46%, Sb 30%, Bi 25%; stretches Sb–Te and Bi–Te"}], "bulk_modulus_GPa": 28, "percent_change_of_axes_for_1_percent_of_volume": {"a": 0.17, "c": 0.65}}, "ground_state": {"method": "r²SCAN+rVV10", "program": "dft", "energy_above_hull_meV_per_atom": 0, "magnetic_order": "none"}, "notes_on_the_results": {"notes": ["A separate calculation of its harmonic spectrum, by frozen waves, found no imaginary mode at its own wavevectors."]}, "run_times": {"this_property": ["r²SCAN+rVV10 relaxation in a fixed cell, 7 runs (20 atoms, 108 k-points): from 10 s (1 step) to 30 s (5 steps) on 16 vCPUs (AMD EPYC), summing to 2.7 min.", "r²SCAN+rVV10 finite-difference Γ-point phonons with their ground state, 4 runs (20 atoms): from 10 min (108 k-points) to 24 min (245 k-points) on 16 vCPUs (AMD EPYC), summing to 77 min.", "Together these used 21 vCPU-hours."]}}